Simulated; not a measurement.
{"formula": "Na2PtH6", "space_group": "Fm-3m", "property": "Bader charges", "method": {"name": "r²SCAN, with Bader's analysis of the density", "program": "our DFT code", "known_error": "In our tests on over 100 crystals, our DFT code's and VASP's mean charges of an element differed by 0.01 e in the median, and by about 0.3 e at most, in perchlorates, where our DFT code's match a calculation with all the electrons."}, "notes": ["A Bader charge is not an oxidation state: in a salt it's usually smaller, and in an alloy it also counts how the atoms share the space.", "Our own script averages the atoms' charges, and gives any maximum of the density on a bond between two like atoms of a non-metal or metalloid to those atoms.", "The values leave out spin–orbit coupling.", "The remaining notes are on the crystal's structure and ground state.", "The gap in r²SCAN is typically 20 to 30% too narrow, by our tests.", "With spin–orbit coupling a gap in r²SCAN is usually too narrow, so it needn't be nearer the real one than the gap without."], "structure": {"cell": {"a": 7.266}, "sites": [["Na", "8c", 0.25, 0.25, 0.25], ["Pt", "4a", 0, 0, 0], ["H", "24e", 0.2251, 0, 0]], "relaxed_in": "r²SCAN", "starting_structure": "a calculated one from the Materials Project"}, "values": {"mean_charges_e": {"Na": 0.87, "Pt": -0.02, "H": -0.29}, "mean_basin_volumes_Å3": {"Na": 9.2, "Pt": 21.1, "H": 9.4}}, "ground_state": {"method": "r²SCAN", "program": "our DFT code", "energy_above_hull_meV_per_atom": 0, "magnetic_order": "none"}, "run_times": {"this_property": ["Our DFT code, r²SCAN single point with Bader charges (9 atoms, 432 k-points): 5 s on 4 vCPUs (AMD EPYC)."]}}